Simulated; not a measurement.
{"fragment": "cyclo[CCH(O)CHCCHCH]", "formula": "C6H4O", "face": "W(110)", "about": "Part of a network of reactions for the thermal atomic layer deposition of W on itself. The slab was cut from the crystal at rev-vdW-DF2's lattice (a = 3.172 Å), and is 6.7 Å thick, with its lowest 50% of atoms held. In rev-vdW-DF2's tests of this slab with Cl, CO and an adatom, a finer k-mesh than the energies' moved an energy of adsorption by up to 0.04 eV (2.1%), a wider cell (where the site was the same) by 0.010 eV (0.5%), and more held layers by 0.02 eV (0.8%), where the percentages are of those energies' mean size.", "method": "Plane-wave PAW DFT. rev-vdW-DF2 made the structures and vibrations, from starts that learned potentials proposed, and r²SCAN+rVV10, optB88-vdW and RPBE are single points on those structures. optB88-vdW is close kin to rev-vdW-DF2, so their agreement shows little, and RPBE has no dispersion, so it binds large fragments too weakly. A star marks what is adsorbed. Each fragment is alone in its cell on a clean face, where a film that grows is crowded and rough. Energies are electronic, with no zero-point energy unless they say so. The slab is W64, with its lowest 32 atoms held, in a cell of 1.14 nm² by 22.5 Å, with a dipole correction. Its k-mesh is 3×3 for structures and 3×3 for energies, which are extrapolated from a Gaussian smearing of 0.2 eV. Each energy had a search for lower electronic states. rev-vdW-DF2's also tested for a magnet, and the other methods have spin only where it found one. Free molecules and solids were relaxed in rev-vdW-DF2 too, in cells and meshes of their own, and each method has one cutoff for them and the slab. Atoms count as bonded within 1.22 times the sum of their covalent radii plus 0.1 Å, and hollows of different stacking aren't told apart. Wavenumbers are with the slab held still, so by the reduced mass the stretch of a bond to one of its atoms is too low, by up to about half where that atom is much the lighter.", "search": "The learned potential PET-MAD relaxed 112 starts, which were made by docking it at random sites. It then tried 96 changes to the lowest. Another learned potential relaxed 144 more starts. DFT relaxed 5 of the proposed structures.", "known_errors": ["Against 9 binding energies of H, O and small molecules on Ru, Rh and Ir, derived from measurements, the mean absolute error was 0.33 eV (29% of the mean size) in rev-vdW-DF2, 0.49 (43%) in r²SCAN+rVV10, 0.33 (29%) in optB88-vdW and 0.29 (25%) in RPBE. In rev-vdW-DF2, all of them were too strong. RPBE's error is mostly that of NH₃ and two alkanes, which it binds too weakly or not at all. In rev-vdW-DF2, 7 differences between them of over 0.2 eV (0.61 on average) were 25% off, and 100% had the right sign. So rev-vdW-DF2 missed our pass mark (0.2 eV and 25%, with differences under 50% off and 85% right in sign). Trends between faces are barely tested. No measured case had a halogen, a precursor or a large ligand, or was on Mo or a compound.", "A random 75 early fragments were searched again, about three times as hard and from another seed. In rev-vdW-DF2 that found a state over 0.1 eV lower (3% of a mean formation energy) in 6 of them, by at most 0.8 eV. The larger ones among them had had about 50 to 65 starts on PET-MAD, where later ones have 112."], "first_starts_that_became_something_else_on_PET-MAD": {"cyclo[C(O)CCHCHCCH]* + H*": 14, "CCHCHCCHCHO*": 9, "cyclo[CCHCHCCHCH]* + O*": 7, "cyclo[CCCHCCHCH]* + H* + O*": 2, "others": 9}, "formation_energy_eV": {"reaction": "H2O(g) + 6 CH4(g) → cyclo[CCH(O)CHCCHCH]* + 11 H2(g)", "rev-vdW-DF2": 4.93, "r²SCAN+rVV10": 5.52, "optB88-vdW": 5.12, "RPBE": 7.5, "range": "2.57 eV, 45% of their mean size (0.59 eV without RPBE)", "signs": "agree"}, "in_rev-vdW-DF2": {"bonded": "O to 2 W; C to 2 W (×2); C to 1 W (×2); C to 3 W", "bonds_to_the_slab_Å": {"O1–W(s)": [2.09, 2.13], "C4–W(s)": [2.16, 2.25], "C5–W(s)": [2.2], "C7–W(s)": [2.2, 2.62], "C9–W(s)": [2.21, 2.3, 2.43], "C10–W(s)": [2.19]}, "own_bonds_Å": {"O1–C2": 1.51, "C2–C4": 1.52, "C4–C5": 1.46, "C5–C7": 1.47, "C7–C9": 1.48, "C2–C10": 1.5, "C9–C10": 1.5}, "bader_charge_e": -2.33, "bader_charges_e": {"O1": -1.04, "C2": 0.37, "C4": -0.54, "C5": -0.19, "C7": -0.26, "C9": -0.57, "C10": -0.24}, "work_function_eV": {"clean": 5.02, "with_it": 4.55}, "d_band_centre_of_the_bonded_atoms_when_clean_eV": 0.0, "largest_move_of_a_slab_atom_Å": 0.22, "wavenumbers_cm-1": "165 188 254 358 379 410 430 460 484 501 547 585 642 697 733 754 797 834 873 911 950 1003 1083 1125 1152 1185 1216 1234 1240 2767 2932 2956 3010", "poses_and_their_eV_above_it_on_the_structures_mesh": [["O to 2 W; C to 2 W (×2); C to 1 W (×2); C to 3 W", 0.0], ["O to 3 W; C to 1 W (×3); C to 2 W (×2); C to 3 W", 0.17], ["O to 1 W; C to 2 W; C to 1 W (×3); C to 3 W", 0.33], ["O to 2 W; C to 1 W (×3); C to 2 W (×2); C to 3 W", 0.41], ["O to 2 W; C to 1 W (×2); C to 2 W (×3); C to 3 W", 0.53]], "structure_Å": "O1 0.00 0.00 1.68; C2 -1.31 0.21 2.42; H3 -1.01 0.31 3.48; C4 -1.75 1.52 1.78; C5 -3.10 1.98 2.12; H6 -3.36 2.97 2.52; C7 -4.11 0.94 1.92; H8 -5.17 1.09 2.26; C9 -3.61 -0.42 1.59; C10 -2.30 -0.88 2.15; H11 -2.34 -1.73 2.84; W(s) 0.55 -1.24 0.10; W(s) -0.32 1.46 0.17; W(s) -3.12 1.36 0.01; W(s) -5.87 1.38 0.02; W(s) -4.95 -1.28 0.05; W(s) -2.23 -1.35 0.02"}, "run_times": ["a search for a fragment's poses with the learned potential PET-MAD (75 atoms): 413 s on 16 vCPUs (AMD EPYC).", "relaxations with a learned potential, and not DFT (75 atoms): 21 s on one shared H100.", "rev-vdW-DF2 relaxation of a slab, 6 runs (64 to 75 atoms): 78 to 341 s each on 16 vCPUs (AMD EPYC, Intel Xeon).", "rev-vdW-DF2 single point on a slab, with a search for lower electronic states, 3 runs (64 to 75 atoms): 35 to 1,229 s each on 16 vCPUs (AMD EPYC, Intel Xeon).", "r²SCAN+rVV10 single point on a slab, with a search for lower electronic states, 2 runs (64 to 75 atoms): 196 to 333 s each on 16 vCPUs (Intel Xeon).", "optB88-vdW single point on a slab, with a search for lower electronic states, 2 runs (64 to 75 atoms): 55 to 75 s each on 16 vCPUs (AMD EPYC).", "RPBE single point on a slab, with a search for lower electronic states, 2 runs (64 to 75 atoms): 36 to 74 s each on 16 vCPUs (AMD EPYC).", "rev-vdW-DF2 force constants of an adsorbate by finite differences in the DFT code, 2 runs (75 atoms): 1,860 to 2,012 s each on 16 vCPUs (Intel Xeon)."]}